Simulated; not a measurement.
{"formula": "RbKNa2Li12Si4O16", "space_group": "I4/m", "property": "orbital make-up of the electronic states", "method": {"name": "r²SCAN, with Löwdin's projections of the states", "program": "our DFT code", "known_error": "In our tests on 61 crystals, our DFT code and VASP agreed within 0.05 eV on a centre and 1 point on a share nine times in ten, but another choice of orbitals often changes a share by 10 to 60% of itself, and typically moves a centre by 0.1 eV, or by 0.3 for an early metal's d and 0.7 for a metal's p."}, "notes": ["Our DFT code projects the states on free atoms' orbitals, made orthogonal by Löwdin's method, and our own script averages over energy, so counts and shares are approximate.", "A shell's centre is the mean energy of the middle 80% of its filled states, over all its element's atoms, and its marks are the means around their 10% and 90% points. Its count includes its share of the bonds, so a formally empty shell has one too.", "What a shell has below the lowest energy that is counted, as in the 2s bands of N, O and F, is left out, so its count can be short.", "Energies are from the valence-band top, and states are counted down to −12 eV, or −17 for Rb 4p and K 3p. A shell may have gaps between its marks, so its centre is a mean and needn't be a level. Weight in a distant band can pull a mark far out, and the centre too.", "The shares of the highest filled and the lowest empty state are means over any states that are degenerate with them. Those within 0.3 eV can differ, since a flatter band nearby can outweigh that state.", "These states are calculated without spin–orbit coupling, which would split Rb 4p.", "The remaining notes are on the crystal's structure and ground state.", "The gap in r²SCAN is typically 20 to 30% too narrow, by our tests."], "caution": "Some of these results are doubtful; see the notes after them.", "structure": {"cell": {"a": 10.96, "c": 6.287}, "sites": [["Rb", "2a", 0, 0, 0], ["K", "2b", 0, 0, 0.5], ["Na", "4d", 0, 0.5, 0.25], ["Li", "8h", 0.0744, 0.2879, 0], ["Li", "16i", 0.11, 0.7614, 0.2564], ["Si", "8h", 0.2165, 0.577, 0], ["O", "8h", 0.1015, 0.6715, 0], ["O", "8h", 0.1626, 0.4368, 0], ["O", "16i", 0.0905, 0.202, 0.2822]], "relaxed_in": "r²SCAN", "starting_structure": "a calculated one from the Open Quantum Materials Database"}, "values": {"filled_shells": {"Rb 4p": {"electrons_per_atom": 5.9, "centre_eV": -9.56, "lower_mark_eV": -9.6, "upper_mark_eV": -9.4}, "K 3p": {"electrons_per_atom": 5.9, "centre_eV": -11.64, "lower_mark_eV": -11.9, "upper_mark_eV": -11.4}, "Si 3p": {"electrons_per_atom": 0.9, "centre_eV": -3.45, "lower_mark_eV": -3.9, "upper_mark_eV": -2.5}, "O 2p": {"electrons_per_atom": 5.3, "centre_eV": -1.85, "lower_mark_eV": -4.1, "upper_mark_eV": -0.4}}, "shares_within_0.3_eV_of_the_valence_band_top_percent": {"O 2p": 98, "the rest": 2}, "shares_within_0.3_eV_of_the_conduction_band_bottom_percent": {"O 2p": 3, "Si 3p": 1, "the rest": 96}, "shares_of_the_highest_filled_state_percent": {"O 2p": 99, "the rest": 1}, "shares_of_the_lowest_empty_state_percent": {"O 2p": 1, "Si 3p": 1, "the rest": 99}}, "ground_state": {"method": "r²SCAN", "program": "our DFT code", "energy_above_hull_meV_per_atom": 0, "magnetic_order": "none"}, "notes_on_the_results": {"notes": ["The highest energy at which Rb 4p holds most of the states is −9.29 eV, and the next band begins 3.80 eV above that. The highest energy at which K 3p holds most of the states is −11.54 eV, and the next band begins 1.85 eV above that.", "The rest of the states lies in shells that aren't named, such as most elements' outer s, or in no orbital, as between the atoms. At the conduction-band bottom it is so large that the named shells are a poor description. Most metals' empty p shells aren't projected on, so their neighbours' counts and shares take in part of that weight."]}, "run_times": {"this_property": ["Our DFT code, r²SCAN single point with density of states (36 atoms, 5×5×5 k-mesh, 10×10×10 k-mesh for the density of states): 35 s on 16 vCPUs (AMD EPYC)."]}}